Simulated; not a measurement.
{"formula": "CoPtZnGa", "space_group": "F-43m", "property": "altermagnetism and spin splitting", "method": {"name": "r²SCAN", "program": "dft", "known_error": "Its classing of a given order agreed with a second analysis for all 137 antiferromagnets in our tests, so it is as sure as the calculated order and structure."}, "notes": ["The values leave out spin–orbit coupling.", "The remaining notes are on the crystal's structure and ground state.", "r²SCAN puts the magnetic metals Cr, Fe and Co too low in energy beside many of their compounds, so one that has been made can seem unstable, most of all where that element is among its competing phases.", "r²SCAN can give a metal moments that are too large, or that the real one lacks, and can choose the wrong order."], "caution": "The crystal's structure or ground state is in some doubt; see the notes after the results.", "structure": {"cell": {"a": 5.977}, "sites": [["Co", "4a", 0, 0, 0], ["Pt", "4b", 0.5, 0.5, 0.5], ["Zn", "4c", 0.25, 0.25, 0.25], ["Ga", "4d", 0.75, 0.75, 0.75]], "relaxed_in": "r²SCAN", "starting_structure": "a calculated one from the Open Quantum Materials Database"}, "values": {"is_altermagnet": false, "largest_spin_moment_within_a_sphere_μB": 1.54}, "ground_state": {"method": "r²SCAN", "program": "dft", "energy_above_hull_meV_per_atom": 30, "magnetic_order": "antiferromagnetic"}, "notes_on_the_results": {"notes": ["In the calculated order, spins are opposed in 2/3 of the Co–Co pairs at 4.23 Å and in 1/3 at 5.98 Å. The real crystal's pattern can be another.", "It isn't an altermagnet, since a translation takes one spin's atoms to the other's, which makes the two spins' bands the same at every k-point. None of the orders that were searched is one.", "The remaining notes are on the crystal's structure and ground state.", "In its magnetic order, a distortion strains the crystal by up to 2.0%, which is averaged out in the structure that is given."]}}